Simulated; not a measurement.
{"formula": "VRuRh", "space_group": "P3m1", "property": "plasma frequency and Fermi velocity", "method": {"name": "r²SCAN", "program": "The DFT code and BoltzTraP2 26.3.1", "known_error": "In our tests on 28 metals, its plasma frequencies missed the measured ones by 13% in the median and were mostly too high, most of all in the magnets Fe and FeSn, at 1.7 and 2.6 times the measured."}, "notes": ["BoltzTraP2 interpolated the bands from 306 irreducible k-points. The sums over the Fermi surface are at 300 K, without spin–orbit coupling. The plasma frequency is Drude's, unscreened. All electrons are taken to have one mean free path λ, which isn't calculated. Correlations that make electrons heavier are left out.", "These are the figures of the magnetic order that is given, and can change much with that order."], "caution": "The crystal's structure or ground state is in some doubt; see the notes after the results.", "values": {"plasma_frequency_eV": 3.36, "rms_fermi_velocity_1e5_m_per_s": 3.08, "resistivity_times_mean_free_path_1e-16_ohm_m2": 16.5, "lowest_plasma_frequency_eV": 2.91, "highest_plasma_frequency_eV": 4.12, "resistivity_times_mean_free_path_along_best_axis_1e-16_ohm_m2": 10.1, "resistivity_times_mean_free_path_along_worst_axis_1e-16_ohm_m2": 24.1, "spin_polarisation_of_current_percent": 10}, "structure": {"cell": {"a": 4.205, "c": 5.276}, "sites": [["V", "1a", 0, 0, 0], ["V", "1b", "1/3", "2/3", 0.4672], ["Ru", "1a", 0, 0, 0.4877], ["Ru", "1c", "2/3", "1/3", 0.2285], ["Rh", "1b", "1/3", "2/3", 0.9681], ["Rh", "1c", "2/3", "1/3", 0.7299]], "relaxed_in": "r²SCAN", "starting_structure": "a calculated one from the Alexandria database"}, "ground_state": {"method": "r²SCAN", "program": "dft", "energy_above_hull_meV_per_atom": 45, "magnetic_order": "ferromagnetic", "kind_of_order_is_decided_in_this_method": false}, "notes_on_the_results": {"notes": ["The plasma frequency is 2.91 eV in the ab plane and 4.12 along c, with a root mean square of 3.36.", "The resistivity times λ is 24.1 × 10⁻¹⁶ Ω m² in the ab plane and 10.1 along c, with a harmonic mean of 16.5.", "The mean plasma frequency is 2.49 eV for the majority spin and 2.26 eV for the minority spin, which add in squares. In these sums the two spins have 0.35 and 0.27 states per eV and atom, with root-mean-square velocities of 3.04 and 3.13 × 10⁵ m/s. With one relaxation time, the current's spin polarisation is 10%, in favour of the majority spin.", "The remaining notes are on the crystal's structure and ground state.", "The magnetic order is undecided, since the lowest states are too close to rank with confidence. DFT often gives a metal weak moments that the real one lacks, so this one's may not be real."]}, "run_times": {"this_property": ["r²SCAN single point with band energies, 3 runs (6 atoms, 1,152 k-points, spin-polarised): from 12 s (bands at 101 k-points) to 33 s (bands at 306 k-points) on 16 vCPUs, summing to 61 s.", "BoltzTraP2, band interpolation and Boltzmann transport, 2 runs (6 atoms): 8 s (10 bands, 101 irreducible k-points) and 9 s (12 bands, 306 irreducible k-points) on 4 vCPUs (Intel Xeon).", "Together these used 17 vCPU-minutes."]}}